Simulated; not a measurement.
{"formula": "C8H16Cu4I4S4", "space_group": "P4/n", "property": "electric field gradients and quadrupole couplings", "method": {"name": "r²SCAN+rVV10", "program": "dft", "known_error": "In our tests on 74 crystals, 83 quadrupole couplings of various elements lay typically 10% from the measured ones, and within 25% four times in five, though small ones can be far off."}, "notes": ["The gradients are for atoms at rest. Vzz is the tensor's principal value of largest size. A coupling is the size of eQVzz/h, for the isotope's tabulated quadrupole moment Q (Stone, IAEA, INDC(NDS)-0833, 2021). A site's number counts its element's sites in the structure's order.", "Spin–orbit coupling is left out, which can move the gradients at and beside I. In our tests it moved some heavy elements' by next to nothing, and Bi's in Bi₂Se₃ by over half.", "Our tests had no ²H. Where water or a CH₃, NH₃ or NH₄ group turns, a measured coupling is an average, and can be far smaller.", "The remaining notes are on the crystal's structure and ground state.", "r²SCAN binds monovalent Cu in halides too weakly against divalent Cu and the metal, by 0.3 to 0.5 eV for each Cu atom in our tests against measurement. So it makes the real CuCl, CuBr and CuI unstable, and halides with less Cu too stable.", "r²SCAN+rVV10 puts Cu's and Ag's filled d levels too high, so such a compound's gap is typically 0.6 to 1.1 eV too narrow, and can close."], "caution": "Some of these results are doubtful; see the notes after them.", "values": {"sites": {"Cu": {"Vzz_1e21_V_per_m2": -4.32, "asymmetry": 0.97, "isotope": "63Cu", "quadrupole_coupling_size_MHz": 23.0, "highest_NQR_line_MHz": 13.2}, "C1": {"Vzz_1e21_V_per_m2": 2.49, "asymmetry": 0.33}, "C2": {"Vzz_1e21_V_per_m2": 2.65, "asymmetry": 0.41}, "H1": {"Vzz_1e21_V_per_m2": 2.71, "asymmetry": 0.05, "isotope": "2H", "quadrupole_coupling_size_MHz": 0.187, "highest_NQR_line_MHz": 0.142}, "H2": {"Vzz_1e21_V_per_m2": 2.65, "asymmetry": 0.04, "isotope": "2H", "quadrupole_coupling_size_MHz": 0.183, "highest_NQR_line_MHz": 0.139}, "H3": {"Vzz_1e21_V_per_m2": 2.76, "asymmetry": 0.04, "isotope": "2H", "quadrupole_coupling_size_MHz": 0.191, "highest_NQR_line_MHz": 0.145}, "H4": {"Vzz_1e21_V_per_m2": 2.75, "asymmetry": 0.04, "isotope": "2H", "quadrupole_coupling_size_MHz": 0.19, "highest_NQR_line_MHz": 0.145}, "S": {"Vzz_1e21_V_per_m2": -21.9, "asymmetry": 0.65, "isotope": "33S", "quadrupole_coupling_size_MHz": 36.7, "highest_NQR_line_MHz": 19.6}, "I": {"Vzz_1e21_V_per_m2": 42.2, "asymmetry": 0.31, "isotope": "127I", "quadrupole_coupling_size_MHz": 702, "highest_NQR_line_MHz": 207}}}, "structure": {"origin_choice": 2, "cell": {"a": 11.114, "c": 8.095}, "sites": [["Cu", "8g", 0.1366, 0.7265, 0.1103], ["C", "8g", 0.0583, 0.3455, 0.5996], ["C", "8g", 0.0853, 0.1152, 0.7409], ["H", "8g", -0.006, 0.4013, 0.5323], ["H", "8g", 0.047, 0.4632, 0.8116], ["H", "8g", 0.124, 0.3134, 0.5094], ["H", "8g", 0.1425, 0.1637, 0.828], ["S", "8g", 0.0309, 0.7832, 0.3347], ["I", "8g", 0.0206, 0.7636, 0.8365]], "relaxed_in": "r²SCAN+rVV10", "starting_structure": "a measured one from the Crystallography Open Database"}, "ground_state": {"method": "r²SCAN+rVV10", "program": "dft", "energy_above_hull_meV_per_atom": 51, "magnetic_order": "none"}, "notes_on_the_results": {"notes": ["By Löwdin's projections, Cu's d orbitals hold 9.84 electrons, and dxy + dx²−y² − (dxz + dyz)/2 − dz² is +0.03, with z along the axis of Vzz. These counts move charge from anions to cations, so they compare only between sites with like neighbours, and to about 0.03 electron. A positive imbalance makes Vzz more positive, but uneven p orbitals, which aren't counted, often outweigh it.", "Where the asymmetry is near 1, Vzz's sign and axis say little.", "The remaining notes are on the crystal's structure and ground state.", "Its volume ends 5% smaller than in the measured structure from which it began. The calculation leaves out thermal and zero-point expansion."]}, "run_times": {"this_property": ["r²SCAN+rVV10 single point with electric field gradients (72 atoms, 54 k-points): 36 s on 16 vCPUs (Intel Xeon).", "r²SCAN+rVV10 single point (72 atoms, 54 k-points): 68 s on 16 vCPUs (Intel Xeon).", "Together these used 28 vCPU-minutes."]}}